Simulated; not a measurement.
{"material": "amorphous Ge₂₄Se₇₆", "nominal_atomic_percent": {"Ge": 24.0, "Se": 76.0}, "how_its_cells_were_made": "A learned potential (a NEP) cooled 6 melts of about 100 atoms (starting temperature 1200 K) at 0.7 K/ps, under 0.3 GPa, and another, PET-MAD, annealed them. VASP, in r²SCAN+rVV10 without spin, then relaxed each glass's atoms and volume at 0 K. The melts were cooled under a load, which was chosen to bring six trial glasses near their measured densities. So fast a quench leaves more disorder than a real glass has, and the composition may really crystallise or unmix.", "cell": "Number 1 of 6. One cell's values scatter about the glass's.", "atoms_in_the_cell": {"Ge": 24, "Se": 76}, "structure": {"method": "A learned potential's quench, last relaxed in r²SCAN+rVV10 by our DFT code.", "cubic_cell_side_angstrom": 14.66, "positions_angstrom": {"Ge": [[7.76, 4.48, 12.97], [11.08, 4.88, 6.47], [5.95, 11.8, 7.01], [3.23, 4.02, 3.19], [9.56, 1.88, 14.64], [8.08, 3.05, 5.65], [3.54, 13.65, 9.26], [13.84, 14.45, 5.82], [2.94, 10.47, 4.79], [10.01, 8.06, 7.39], [13.64, 7.46, 7.49], [6.81, 7.92, 13.15], [12.92, 1.32, 0.9], [12.4, 9.23, 13.44], [4.82, 13.02, 14.05], [3.68, 10.7, 1.15], [3.63, 7.42, 2.99], [8.32, 13.8, 14.08], [3.49, 2.43, 10.24], [9.25, 10.45, 14.44], [1.28, 1.56, 7.92], [1.32, 2.45, 0.5], [14.28, 7.96, 10.94], [13.39, 13.12, 3.04]], "Se": [[7.37, 1.07, 0.49], [12.75, 10.89, 2.67], [5.35, 12.34, 1.62], [1.13, 7.69, 12.77], [4.26, 8.53, 4.97], [4.19, 4.18, 11.72], [10.08, 0.31, 12.92], [9.57, 8.12, 5.05], [12.12, 7.6, 11.79], [5.93, 3.19, 6.67], [4.93, 11.71, 9.14], [2.05, 10.5, 9.91], [6.89, 2.4, 12.18], [6.56, 4.34, 8.6], [14.53, 2.08, 6.11], [9.27, 12.42, 1.11], [1.89, 10.77, 2.68], [5.05, 5.54, 3.29], [0.1, 3.61, 13.47], [3.07, 11.46, 13.64], [9.73, 11.08, 12.18], [9.68, 4.19, 14.34], [7.77, 2.79, 9.95], [0.02, 9.27, 14.18], [12.0, 11.43, 12.64], [6.85, 9.61, 6.68], [1.38, 5.05, 4.25], [3.2, 3.81, 0.84], [6.43, 0.15, 4.05], [14.59, 1.59, 9.87], [2.0, 12.75, 10.82], [13.03, 6.01, 5.69], [0.71, 13.4, 4.36], [8.37, 5.57, 10.97], [7.12, 9.53, 0.22], [6.72, 12.84, 12.6], [9.3, 1.99, 7.4], [2.49, 14.28, 7.21], [10.37, 12.18, 8.87], [8.38, 13.34, 9.1], [13.76, 13.11, 7.81], [4.14, 8.38, 0.87], [1.74, 1.1, 11.28], [4.44, 12.3, 5.21], [1.19, 8.27, 7.09], [1.89, 0.14, 0.11], [3.02, 5.98, 10.7], [13.12, 1.94, 13.24], [14.37, 6.16, 9.35], [10.05, 10.43, 5.06], [14.41, 2.49, 2.28], [4.04, 0.59, 13.78], [2.71, 3.42, 8.23], [12.4, 10.34, 4.93], [4.38, 0.58, 2.99], [13.6, 13.71, 0.76], [12.03, 13.9, 9.13], [12.06, 9.19, 7.95], [8.81, 7.69, 11.94], [7.87, 1.93, 3.56], [8.26, 9.23, 8.57], [11.54, 2.59, 6.96], [10.23, 5.92, 8.4], [3.28, 2.03, 4.46], [10.82, 1.52, 1.94], [5.07, 0.69, 9.89], [1.33, 6.9, 2.82], [10.82, 8.81, 0.5], [11.91, 14.39, 4.44], [14.37, 10.17, 10.04], [5.0, 8.9, 11.91], [6.21, 5.84, 14.15], [9.35, 4.9, 4.81], [4.76, 7.43, 10.11], [7.45, 13.67, 6.95], [0.96, 10.44, 6.13]]}}, "density": {"method": "The volume that VASP's r²SCAN+rVV10 gave after the learned potential's quench.", "known_error": "It was about 4% under the measured density in 32 chalcogenide glasses and films.", "g_per_cm3": 4.08}, "thermal_conductivity": {"method": "Calculated by the harmonic theory of Allen and Feldman, in r²SCAN+rVV10 without spin, by our plane-wave PAW DFT code. That relaxed the cell's atoms again at its volume, to 0.003 eV/Å, and found its force constants by perturbation theory, at 300 eV and Γ. They were interpolated to 4×4×4 wavevectors, with the long-ranged forces of the Born charges. A mode's diffusivity sums its couplings to the others by the heat flux, and we gave that sum's delta function a Gaussian's standard deviation of 0.39 meV, which is four spacings of the lower half of the modes. The modes have Bose–Einstein statistics, and the structure is frozen at every temperature. Anharmonicity, the long free paths of sound waves, any electrons' heat and a film's interfaces are left out.", "known_error": "It usually reads low, and it failed its check on changes. For about 35 chalcogenide glasses and films at room temperature, it gave a median of about 0.75 of the measured value, and 0.6 to 1.15 for eight in ten. Most bulk selenides read about 0.7, as did Ge₂Sb₂Te₅, the best-measured film, while one laboratory's films and two Te-rich glasses mostly read high. It followed the changes among bulk Ge–Ga–Se glasses, but among like tellurides it did worse than assuming none. Other temperatures are unchecked, and many such glasses soften or crystallise below 600 K.", "at_300_k_w_per_m_k": 0.14, "along_x_y_and_z_at_300_k_w_per_m_k": [0.159, 0.15, 0.111], "by_temperature_w_per_m_k": {"100 K": 0.123, "150 K": 0.132, "200 K": 0.136, "250 K": 0.139, "300 K": 0.14, "400 K": 0.142, "500 K": 0.142, "600 K": 0.143}}, "dielectric_response": {"method": "Perturbation theory in r²SCAN+rVV10 by our DFT code, on one shifted k-point, with the ions' part from the harmonic modes at Γ. One soft mode can dominate that part in a cell.", "known_error": "These weren't checked against measurements, and defect levels in a quenched cell's gap can inflate them. In 99 chalcogenide cells the electronic constant was a median 6% above that of a method in VASP, and the static one 9%.", "electronic_dielectric_constant": 6.35, "static_dielectric_constant": 8.26, "mean_born_charges_e": {"Ge": 2.36, "Se": -0.74}}, "run_times": ["r²SCAN+rVV10 relaxation, perturbation theory with a field and Allen–Feldman sums in our DFT code (100 atoms): 1,133 s on 16 vCPUs (AMD EPYC)."]}